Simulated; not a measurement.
{"material": "A free film of antipolar orthorhombic (Pbca) HfO2 with (010) faces, 6 layers of cations thick, at +3% biaxial strain, bare", "series": ["A free film of antipolar orthorhombic (Pbca) HfO2 with (010) faces, 6 layers of cations thick, bare. What changes is the strain.", "A free film of HfO2 with faces that come from the fluorite cube's {100}, 6 layers of cations thick, at +3% biaxial strain, bare. What changes is the phase and its face.", "A free film of a compound in the phase antipolar orthorhombic (Pbca) with (010) faces, 6 layers of cations thick, at +3% biaxial strain, bare. What changes is the compound."], "method": "Plane-wave PAW DFT in VASP 6.6.1, with static nuclei and a 600 eV cutoff, on a neutral periodic film of Hf24O48 with 14 Å of vacuum and a dipole correction. It was cut from the crystal's r²SCAN+rVV10 structure (indexed on a cell of 9.976, 5.215 and 5.042 Å at 90.0°, 90.0° and 90.0°), with a face of 5.193 × 10.276 Å at 90.0°. Energies are on a 2×1 k-mesh that is shifted off Γ. Levels are on a 2×2 one with Γ, which can miss a band's edge, and so are HSE06's energies, as differences from r²SCAN+rVV10's. One-shot HSE06 is HSE06's energy and levels on r²SCAN+rVV10's orbitals, without self-consistency. There is no vibrational energy, substrate or electrode. The learned potential PET-MAD, with an electrostatic term of ours, relaxed 1941 arrangements of a face on 5 cuts of the crystal, with the inside held, and then 75 whole films. It also relaxed 17 starts made from the forms that like films take at another thickness or strain, in a smaller cell or in a like compound. With steps from PET-MAD, r²SCAN+rVV10 relaxed 5 structures, and this is the lowest that keeps the phase. The others ended +0.12, +0.23, +0.30 and -1.33 eV from it. No larger cell was searched, and no other phase unless this film or a like one fell into it. Every atom was free, with no symmetry. The other functionals' values are single points on that structure and on its crystal's. By our own marks, a film keeps its phase if at most a twentieth of its middle layers' bonds break, as few are new, and as vectors they lie within 0.35 Å of the crystal's on average. A bond that moves by over 1.2 Å counts as broken.", "known_errors": ["r²SCAN+rVV10's bare surface energies, as means over Wulff shapes, against 17 measured on oxides, nearly all by calorimetry on powders: 28% off on average (our mark is 25%), and 7 are too large in size; the changes between them are 79% off (mark 50%), and 37 of 49 go the right way. This missed our marks. The measurements disagree too: monoclinic ZrO2 has 3.45 J/m² by its heat of solution (Radha et al., 2009), and 1.93 by that of adsorbing water (Drazin and Castro, 2015).", "r²SCAN+rVV10's shifts of the outer atoms, against 18 from diffraction on TiO2, Al2O3, MgO and ZnO: 64% off on average (our mark is 40%), and 12 are too large in size; 16 of 18 have the right sign. This missed our marks.", "The crystals' ionisation energies in HSE06, one-shot or self-consistent, against 9 from photoemission on oxides and GaN: 7% off on average (our mark is 10%), and 3 are too large in size; the changes between them are 71% off (mark 50%), and 24 of 27 go the right way. This missed our marks.", "A search with twice the effort, from another seed, found a lower form, by over 0.02 J/m², in 0 of 40 bare films that keep their phase. The largest gain was 0.00 J/m², or 0% of their mean surface energy.", "The records give the forms so found, but a film with no such start may have missed as much.", "In PBEsol, Quantum ESPRESSO's energies for each area differ from VASP's by 1.1% on average, in 82 of our bare films.", "On average over the 348 of our bare HfO2 films that had both, one-shot HSE06 differs from self-consistent HSE06 by 0.3% in the energy for each area, +0.05 eV (+0.6%) in the ionisation energy and +0.13 eV (+2.5%) in the gap.", "Another code, our DFT code, with its own PAW files, puts the polar, antipolar and tetragonal crystals' r²SCAN+rVV10 energies over the monoclinic's within 2.1 meV per cation of VASP's, and within 3.5%."], "doubts": ["Some of these results are doubtful; see the notes after them."], "thickness_at_the_crystal's_density_nm": 1.53, "r²SCAN+rVV10_phase": "Of the 84 bonds that its middle has as cut, it has broken 2, and it has made 0 new. As vectors they lie 0.18 Å from the crystal's. The coordination there is 6.7. So it keeps its phase. It is only metastable, as another film that was found lies 1.33 eV a cell (55 meV per cation) lower in r²SCAN+rVV10, at the same lattice. Of the 84 bonds that that one's middle has as cut, it has broken 8, and it has made 4 new. As vectors they lie 0.61 Å from the crystal's. The coordination there is 6.9. So it has left its phase, as it was cut. Of the compound's crystals that we calculated, each turned and strained to fit, the nearest to its middle is antipolar orthorhombic (Pbca), with the atoms a root-mean-square 0.44 Å off, and the next is rhombohedral (R3), at 0.54 Å. That is no close fit.", "energies": {"about": "The film's energy over that of its crystal under the same strain, for the area of its two faces, so it's their mean.", "surface_energy_J_per_m2": {"r²SCAN+rVV10": 1.87, "r²SCAN": 1.581, "PBEsol": 1.46, "LDA": 1.692, "one-shot HSE06": 1.359, "spread_as_percent_of_the_main_value": 27}, "the_compound's_usual_phase": "monoclinic (P2₁/c)", "the_film's_energy_over_that_phase's_crystal_meV_per_cation": {"r²SCAN+rVV10": 623.6, "r²SCAN": 550.0, "PBEsol": 522.4, "LDA": 615.1, "one-shot HSE06": 507.9}, "its_own_crystal's_part_of_that_meV_per_cation": {"r²SCAN+rVV10": 104.7, "r²SCAN": 111.1, "PBEsol": 117.1, "LDA": 145.6, "one-shot HSE06": 130.9}}, "r²SCAN+rVV10_stress": {"about": "The film's stress beyond its crystal's, as the mean of its two faces. It's positive where a face would shrink, and x is along the cell's first axis.", "surface_stress_N_per_m": {"xx": -6.07, "yy": -3.96, "xy": -1.33}, "the_crystal's_own_GPa": {"xx": 13.51, "yy": 12.53, "xy": 0.0}}, "levels_eV": {"the_top's_vacuum_over_the_bottom's": {"r²SCAN+rVV10": 0.0, "r²SCAN": 0.0, "PBEsol": 0.0, "LDA": 0.0}, "about_the_edges": "Against the vacuum beside each face. The film's own edges are its last filled and first empty levels, wherever in the film they lie. The crystal's edges are those of the bulk, placed by the mean potential at the middle layers' cations, so they leave out surface states and confinement.", "the_film's_own_edges": {"r²SCAN+rVV10": {"top": {"ionisation_energy": 8.32, "electron_affinity": 3.79}, "bottom": {"ionisation_energy": 8.32, "electron_affinity": 3.79}, "gap": 4.52}, "one-shot HSE06": {"top": {"ionisation_energy": 9.07, "electron_affinity": 3.3}, "bottom": {"ionisation_energy": 9.08, "electron_affinity": 3.3}, "gap": 5.77}}, "the_crystal's_edges": {"r²SCAN+rVV10": {"top": {"ionisation_energy": 8.42, "electron_affinity": 3.8}, "bottom": {"ionisation_energy": 8.43, "electron_affinity": 3.8}, "gap": 4.62}, "one-shot HSE06": {"top": {"ionisation_energy": 9.18, "electron_affinity": 3.3}, "bottom": {"ionisation_energy": 9.18, "electron_affinity": 3.3}, "gap": 5.88}}}, "r²SCAN+rVV10_structure": {"about": "Coordinations are Hoppe's effective ones, with their weighted bond lengths. An anion's charge is Bader's, with its hydrogens'. A face's anions are those down to 1.2 Å under its outer layer of cations.", "space_group_within_0.05_A": "Pc", "its_cut_leaves_two_like_faces": true, "the_crystal": {"coordination": 6.9, "bond_A": 2.157, "bader_charge_e": 2.67, "anions": ["8 O on 3 cations at 2.12 Å, -1.33 e", "8 O on 4 cations at 2.20 Å, -1.35 e"]}, "layers_of_cations_from_the_top": {"coordination": [4.9, 6.5, 6.7, 6.7, 6.5, 4.9], "bond_A": [2.046, 2.132, 2.148, 2.148, 2.132, 2.046], "bader_charge_e": [2.58, 2.64, 2.67, 2.67, 2.64, 2.58]}, "spacings_between_them_A": [2.522, 2.644, 2.546, 2.644, 2.522], "their_changes_from_the_crystal's_percent": [-1.3, 3.4, -0.4, 3.4, -1.3], "each_face's_anions_and_any_foreign_ones_inside": {"top": ["4 O on 2 cations at 1.95 Å, -1.22 e", "2 O on 3 cations at 2.10 Å, -1.33 e", "1 O on 4 cations at 2.20 Å, -1.37 e"], "bottom": ["4 O on 2 cations at 1.95 Å, -1.22 e", "2 O on 3 cations at 2.10 Å, -1.33 e", "1 O on 4 cations at 2.20 Å, -1.37 e"]}, "cell_A": [[5.193, 0.0, 0.0], [0.0, 10.276, 0.0], [0.0, 0.0, 29.4]], "fractional_positions": {"O": "0.8202 0.6887 0.7612; 0.8178 0.9747 0.7568; 0.3886 0.4622 0.7546; 0.9270 0.2569 0.7495; 0.3023 0.7160 0.7057; 0.4231 0.2116 0.6969; 0.9034 0.4891 0.6844; 0.0268 0.9847 0.6766; 0.8139 0.7397 0.6716; 0.5431 0.9896 0.6681; 0.4138 0.4898 0.6643; 0.9461 0.2363 0.6590; 0.1459 0.7920 0.6085; 0.3985 0.2768 0.6073; 0.9821 0.5198 0.5946; 0.0158 0.0231 0.5863; 0.5120 0.0201 0.5851; 0.5033 0.5060 0.5789; 0.6313 0.7793 0.5713; 0.8895 0.2836 0.5691; 0.1174 0.7130 0.5201; 0.4012 0.2152 0.5197; 0.9924 0.4765 0.5036; 0.0143 0.9779 0.5029; 0.5143 0.9779 0.4971; 0.4924 0.4765 0.4964; 0.9011 0.2152 0.4803; 0.6174 0.7130 0.4799; 0.3894 0.2836 0.4309; 0.1313 0.7793 0.4287; 0.0032 0.5060 0.4211; 0.0119 0.0201 0.4149; 0.5157 0.0231 0.4137; 0.4819 0.5198 0.4054; 0.8983 0.2767 0.3927; 0.6459 0.7920 0.3915; 0.4458 0.2363 0.3411; 0.9135 0.4898 0.3357; 0.0429 0.9895 0.3320; 0.3136 0.7397 0.3284; 0.5266 0.9847 0.3234; 0.4031 0.4890 0.3156; 0.9228 0.2116 0.3031; 0.8020 0.7160 0.2943; 0.4267 0.2568 0.2505; 0.8883 0.4622 0.2454; 0.3171 0.9746 0.2433; 0.3199 0.6886 0.2388", "Hf": "0.9890 0.8269 0.7279; 0.5938 0.5876 0.7212; 0.1727 0.3546 0.7145; 0.7670 0.1164 0.7125; 0.1399 0.6274 0.6463; 0.2739 0.1068 0.6382; 0.7175 0.3846 0.6252; 0.7781 0.8962 0.6233; 0.2447 0.3781 0.5498; 0.2725 0.8801 0.5490; 0.7597 0.1174 0.5376; 0.7445 0.6102 0.5368; 0.2444 0.6102 0.4632; 0.2597 0.1174 0.4624; 0.7725 0.8801 0.4510; 0.7446 0.3781 0.4502; 0.2780 0.8962 0.3767; 0.2173 0.3846 0.3748; 0.7737 0.1068 0.3618; 0.6396 0.6274 0.3537; 0.2667 0.1164 0.2875; 0.6724 0.3546 0.2855; 0.0934 0.5875 0.2788; 0.4886 0.8268 0.2721"}}, "notes_on_the_results": {"doubts": ["Any faces with which it leaves its phase are passed over, so its faces needn't be those that it has at other thicknesses.", "No barrier towards the lower film was calculated, so this one may only rest on a shoulder on the way there."]}, "run_times": ["a crystal's r²SCAN+rVV10 relaxation in VASP, with steps from PET-MAD, 4 runs (12 to 24 atoms): 415 to 822 s each on 16 vCPUs (AMD EPYC).", "a search of the faces with the learned potential PET-MAD, 6 runs (72 atoms): 133 to 961 s each on 16 vCPUs (AMD EPYC, Intel Xeon).", "a film's r²SCAN+rVV10 relaxation in VASP, with steps from PET-MAD, 5 runs (72 atoms): 749 to 1,517 s each on 16 vCPUs (AMD EPYC).", "relaxations with the learned potential PET-MAD, 3 runs (72 atoms): 41 to 147 s each on 8 vCPUs (AMD EPYC, Intel Xeon).", "a film's single points in VASP, in r²SCAN+rVV10, r²SCAN, PBEsol and the LDA, with Bader's charges by critic2 (72 atoms): 1,814 s on 16 vCPUs (AMD EPYC).", "a film's one-shot HSE06 single point in VASP, after one in r²SCAN+rVV10 (72 atoms): 999 s on 32 vCPUs (AMD EPYC).", "a crystal's single points in VASP, in r²SCAN+rVV10, r²SCAN, PBEsol and the LDA, with Bader's charges by critic2, 2 runs (24 atoms): 285 to 332 s each on 8 vCPUs (AMD EPYC, Intel Xeon).", "a crystal's one-shot HSE06 single point in VASP, after one in r²SCAN+rVV10, 3 runs (24 atoms): 219 to 367 s each on 16 vCPUs (AMD EPYC).", "a crystal's single points in VASP, in r²SCAN+rVV10, r²SCAN, PBEsol and the LDA, with Bader's charges by critic2, 2 runs (12 to 24 atoms): 176 to 325 s each on 16 vCPUs (AMD EPYC).", "a crystal's one-shot HSE06 single point in VASP, after one in r²SCAN+rVV10 (12 atoms): 135 s on 8 vCPUs (AMD EPYC).", "a crystal's r²SCAN+rVV10 relaxation in VASP, with steps from PET-MAD, 6 runs (12 atoms): 264 to 519 s each on 8 vCPUs (AMD EPYC)."]}